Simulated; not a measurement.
{"formula": "TlAcO3", "space_group": "P2_1/m", "property": "spin–orbit splittings at the band edges", "method": {"name": "r²SCAN with spin–orbit coupling", "program": "dft", "known_error": "In our tests on 11 semiconductors with no atom heavier than tellurium, r²SCAN's split-off energies were typically 5% under the measured ones (in Carrier and Wei, arXiv:cond-mat/0403409), while its gaps are usually too narrow, and its spin splittings have had only one test against measurement (Sakano et al., arXiv:1205.3005)."}, "notes": ["The bands, and so the gap, were made self-consistent with spin–orbit coupling, with no atom moved.", "The crystal has an inversion, which with time reversal keeps every level twofold, so no band's spins are split.", "Coordinates of k are in the reciprocal axes of the conventional cell.", "The remaining notes are on the crystal's structure and ground state.", "The gap in r²SCAN is typically 20 to 30% too narrow, by our tests."], "caution": "The crystal's structure or ground state is in some doubt; see the notes after the results.", "values": {"r²SCAN_gap_without_the_coupling_eV": 1.55, "r²SCAN_gap_with_the_coupling_eV": 1.52, "valence_top_at": "near k = (0.5, 0.36, 0)", "conduction_bottom_at": "Γ", "valence_spin_splitting_meV": 0, "valence_spin_splitting_coefficient_α_eV_Å": 0, "conduction_spin_splitting_meV": 0, "conduction_spin_splitting_coefficient_α_eV_Å": 0}, "structure": {"cell": {"a": 5.971, "b": 4.131, "c": 8.139, "beta": 103.44}, "sites": [["Tl", "2e", 0.1074, 0.25, 0.1626], ["Ac", "2e", 0.2852, 0.25, 0.6255], ["O", "2e", 0.0864, 0.25, 0.8955], ["O", "2e", 0.4392, 0.25, 0.3428], ["O", "2e", 0.9516, 0.25, 0.3771]], "relaxed_in": "r²SCAN", "starting_structure": "a calculated one from the Alexandria database"}, "ground_state": {"method": "r²SCAN", "program": "dft", "energy_above_hull_meV_per_atom": 31, "magnetic_order": "none"}, "notes_on_the_results": {"notes": ["Without the coupling, neither edge is a threefold level that lies clear of the other bands, so no split-off energy is given.", "The remaining notes are on the crystal's structure and ground state.", "The crystal lies 31 meV per atom above another structure of this formula, one from OQMD in space group Pnma."]}, "run_times": {"this_property": ["r²SCAN+SOC single point with band energies (10 atoms, 50 k-points, with a search for the band edges over many further k-points): 4.0 min on 16 vCPUs (Intel Xeon)."]}}